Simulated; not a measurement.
{"formula": "Sc4FeTe", "space_group": "C2/c", "property": "altermagnetism and spin splitting", "method": {"name": "r²SCAN", "program": "dft", "known_error": "Its classing of a given order agreed with a second analysis for all 137 antiferromagnets in our tests, so it is as sure as the calculated order and structure."}, "notes": ["The values leave out spin–orbit coupling.", "The remaining notes are on the crystal's structure and ground state.", "r²SCAN can give a metal moments that are too large, or that the real one lacks, and can choose the wrong order."], "values": {"is_altermagnet": false, "largest_spin_moment_within_a_sphere_μB": 1.87}, "structure": {"cell": {"a": 8.124, "b": 12.135, "c": 5.671, "beta": 109.23}, "sites": [["Sc", "8f", 0.1027, 0.1714, 0.0557], ["Sc", "8f", 0.2261, 0.4215, 0.3844], ["Fe", "4e", 0, -0.0013, 0.25], ["Te", "4e", 0, 0.6212, 0.25]], "relaxed_in": "r²SCAN", "starting_structure": "a calculated one from the Alexandria database"}, "ground_state": {"method": "r²SCAN", "program": "dft", "energy_above_hull_meV_per_atom": 84, "magnetic_order": "antiferromagnetic"}, "notes_on_the_results": {"notes": ["In the calculated order, spins are parallel out to 5.67 Å, and opposed in all of the Fe–Fe pairs at 7.30 Å and in all at 7.36 Å. The real crystal's pattern can be another.", "It isn't an altermagnet, since a translation takes one spin's atoms to the other's, which makes the two spins' bands the same at every k-point. None of the orders that were searched is one."]}}